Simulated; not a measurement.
{"formula": "Y3IrGa3Si2", "space_group": "P-62m", "property": "Bader charges", "method": {"name": "r²SCAN, with Bader's analysis of the density", "program": "our DFT code", "known_error": "In our tests on over 100 crystals, our DFT code's and VASP's mean charges of an element differed by 0.01 e in the median, and by about 0.3 e at most, in perchlorates, where our DFT code's match a calculation with all the electrons."}, "notes": ["A Bader charge is not an oxidation state: in a salt it's usually smaller, and in an alloy it also counts how the atoms share the space.", "Our own script averages the atoms' charges, and gives any maximum of the density on a bond between two like atoms of a non-metal or metalloid to those atoms.", "Electrons between the atoms, as in an electride, count as an atom's unless the density has a maximum there.", "The values leave out spin–orbit coupling."], "structure": {"cell": {"a": 6.89, "c": 4.195}, "sites": [["Y", "3f", 0.4143, 0, 0], ["Ir", "1a", 0, 0, 0], ["Ga", "3g", 0.7648, 0, 0.5], ["Si", "2d", "1/3", "2/3", 0.5]], "relaxed_in": "r²SCAN", "starting_structure": "a calculated one from the Alexandria database"}, "values": {"mean_charges_e": {"Y": 1.61, "Ir": -1.75, "Ga": 0.01, "Si": -1.57}, "mean_basin_volumes_Å3": {"Y": 15.3, "Ir": 24.9, "Ga": 16.9, "Si": 25.4}}, "ground_state": {"method": "r²SCAN", "program": "our DFT code", "energy_above_hull_meV_per_atom": 62, "magnetic_order": "none"}, "run_times": {"this_property": ["Our DFT code, r²SCAN single point with Bader charges (9 atoms, 588 k-points): 31 s on 4 vCPUs (AMD EPYC)."]}}